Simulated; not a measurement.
{"formula": "Ba3Pd7In2", "space_group": "R-3m", "property": "electric field gradients and quadrupole couplings", "method": {"name": "r²SCAN", "program": "our DFT code", "known_error": "In our tests on 74 crystals, 83 quadrupole couplings of various elements lay typically 10% from the measured ones, and within 25% four times in five, though small ones can be far off."}, "notes": ["The gradients are for atoms at rest. Vzz is the tensor's principal value of largest size. A coupling is the size of eQVzz/h, for the isotope's tabulated quadrupole moment Q (Stone, IAEA, INDC(NDS)-0833, 2021). A site's number counts its element's sites in the structure's order.", "Spin–orbit coupling is left out, which can move the gradients at and beside In. In our tests it moved some heavy elements' by next to nothing, and Bi's in Bi₂Se₃ by over half."], "caution": "Some of these results are doubtful; see the notes after them.", "structure": {"cell": {"a": 5.858, "c": 26.549}, "sites": [["Ba", "3a", 0, 0, 0], ["Ba", "6c", 0, 0, 0.1399], ["Pd", "3b", 0, 0, 0.5], ["Pd", "18h", 0.1633, 0.8367, 0.414], ["In", "6c", 0, 0, 0.3313]], "relaxed_in": "r²SCAN", "starting_structure": "a calculated one from the Alexandria database"}, "values": {"sites": {"Ba1": {"Vzz_1e21_V_per_m2": 12.2, "asymmetry": 0.0, "isotope": "137Ba", "quadrupole_coupling_size_MHz": 69.4, "highest_NQR_line_MHz": 34.7}, "Ba2": {"Vzz_1e21_V_per_m2": 1.22, "asymmetry": 0.0, "isotope": "137Ba", "quadrupole_coupling_size_MHz": 6.98, "highest_NQR_line_MHz": 3.49}, "Pd1": {"Vzz_1e21_V_per_m2": -9.41, "asymmetry": 0.0, "isotope": "105Pd", "quadrupole_coupling_size_MHz": 150, "highest_NQR_line_MHz": 45.0}, "Pd2": {"Vzz_1e21_V_per_m2": -9.79, "asymmetry": 0.45, "isotope": "105Pd", "quadrupole_coupling_size_MHz": 156, "highest_NQR_line_MHz": 45.2}, "In": {"Vzz_1e21_V_per_m2": -13.8, "asymmetry": 0.0, "Vzz_axis": "along c", "isotope": "115In", "quadrupole_coupling_size_MHz": 258, "highest_NQR_line_MHz": 43.0}}}, "ground_state": {"method": "r²SCAN", "program": "our DFT code", "energy_above_hull_meV_per_atom": 46, "magnetic_order": "none"}, "notes_on_the_results": {"notes": ["By Löwdin's projections, In's p orbital along the axis of Vzz holds 0.83 electrons, and the two across it 0.64 each on average. These counts move charge from anions to cations, so they compare only between sites with like neighbours, and to about 0.03 electron. In our tests an imbalance of under 0.2 electron followed the gradient poorly.", "The gradient at Pd1 and Pd2 is what is left of large parts that cancel. In our repeats of gradients over 0.3 × 10²¹ V/m² that passed our other checks, our DFT code's and VASP's sizes differed by over a quarter at 3 of 36 sites of Pd and 12 of 55 of Pt.", "At Ba1, Ba2, Pd1 and Pd2, a coarser mesh of k-points may change the gradient by up to a quarter, or by 0.04 × 10²¹ V/m² where it is small."]}, "run_times": {"this_property": ["Our DFT code, r²SCAN single point with electric field gradients (12 atoms, 864 k-points): 10 s on 16 vCPUs (AMD EPYC).", "Our DFT code, r²SCAN single point with electric field gradients (12 atoms, 392 k-points): 17 s on 4 vCPUs (AMD EPYC).", "Our DFT code, r²SCAN single point (12 atoms, 392 k-points): 26 s on 4 vCPUs (AMD EPYC).", "Together these used 5.5 vCPU-minutes."]}}